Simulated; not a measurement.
{"defect": "a dangling bond on Ga, backed by two As and one O", "passivant": "F", "place": "0.5 Å into the GaAs from interface 2, the lower cation-terminated (001) face of GaAs under Al₂O₃", "stack": "Al₂O₃ on Ga-terminated GaAs(001)", "series": ["one dangling bond's passivants (at H121, a dangling bond on Ga, backed by two As and one O) in a stack of Al₂O₃ on Ga-terminated GaAs(001), by the passivant", "F on the dangling bonds in a stack of Al₂O₃ on Ga-terminated GaAs(001)"], "model": "The clean cell has 257 atoms and is 11.3 × 11.3 Å in the plane. It repeats 18 Å of GaAs and 13 Å of amorphous Al₂O₃, with no vacuum. The cell is a periodic stack of 18 Å of GaAs(001), at its own r²SCAN lattice in the plane, and 13 Å of amorphous Al₂O₃, of about 3.2 g/cm³. The channel's two faces have 31 Ga–O and 2 Ga–H bonds. The film has just enough oxygen to close every shell. The learned potentials NEP89 and PET-MAD melted the film and cooled it over about 140 ps, with restraints that kept the faces' chosen bonds, the layers and a small dipole, and kept it from crystallising. It was chosen from several such quenches for a clean gap and a weak field in the channel, in r²SCAN. r²SCAN made and undid 24 defects in it, to let it settle, and relaxed its atoms and its period. A real interface has many local structures, and this is only one model.", "method": "Plane-wave PAW DFT in our DFT code, with waves that fade out about a cutoff of 510 eV and end at 561, the one k-point (¼, ¼, ¼) and 0.01 eV of Gaussian smearing. The meta-GGA r²SCAN and the screened hybrid HSE06 each relaxed all the atoms, at a fixed lattice. The learned potential PET-MAD, which knows no charge, relaxed 10 starts of the bare defect and 40 with the passivant, and proposed their forms. Rough neutral single points, and then the relaxed states' orbitals, suggested which charges could be stable with the Fermi level between about -1.6 and 2.7 eV on HSE06's scale below. No charge past ±4 was tried, nor past ±2 in a cell that differs from the clean one only by an O atom or an added H. r²SCAN relaxed the likeliest forms, and any that were built by rule, with the charge +1, 0 or −1 when bare and 0 with the passivant. In each charge that the passivated one held, it also relaxed any new form among the lowest two that another learned potential found from those forms and 32 or more distortions. For the passivated defect that search had two rounds, whose starts and forms are counted together, repeats included. The second had more and other distortions, and handed up to twice as many forms to r²SCAN. HSE06 relaxed the lowest of them, and further starts. Each charge's lowest state was then solved again with a free spin and a search for lower electronic states. A charge counts only if it stays at the defect, and its periodic images are removed by this study's own solution of Komsa and Pasquarello's model for layered dielectrics. The single points are only of the charges that HSE06 holds. So small a cell can't show a shallow level. A layer's band edges are calculated apart, in the same functional on a k-mesh, and lined up by the potential at its inner atoms. They are the bulk material's, and lack a thin layer's confinement, though a monolayer's are those of the lone sheet. A crystal's have r²SCAN's shift from spin–orbit coupling, which nothing else has, and a glass's lie in the tails of its bands. No energy has vibrations or temperature.", "known_errors": "Against 10 measured activation energies of H₂'s reaction with dangling bonds and of the H's loss, with zero-point terms, HSE06 was 0.35 eV off on average (16% of their size). That missed our marks, but beat predicting no change between like cases. The others' mean misses were: HISS 0.36 eV (17%), r²SCAN 0.39 eV (18%). At the Si and Ge of a channel, its barriers counted from H₂ in the gas were on average 0.33 eV too low (21%), and its energies to free an H atom 0.48 eV too high (18%). Some of the measured barriers count from H₂ dissolved in the oxide, which could move that first error by 0.1 eV (6%) either way. Those are all in Si, SiGe, SiC or SiO₂, and no other material's, passivant's or step's energy was checked. r²SCAN's anharmonic X–H stretches were on average 2.6% from 12 measured ones, some of them on free surfaces. That failed our check, as it did no better between like cases than predicting no change. Against 10 measured levels of dangling bonds at Si and SiC under SiO₂, HSE06 was 0.58 eV off on average (28% of the gap). That failed our check, as it did no better between like cases than predicting no change. On Si its +1/0 levels were on average 0.31 eV too low (28%), and its 0/−1 levels 0.13 eV too high (12%). On SiC those of a C adatom over a second-layer C, which may not be the measured centre, were 2.01 eV too high (62%). Against 46 measured levels of main-group defects in bulk crystals, placed in the middle of such stacks' channels, HSE06 gave a value for 43, and was 0.13 eV off on average (7% of the gap). That missed our marks, but beat predicting no change between like cases. Against 24 measured levels of transition metals placed likewise, HSE06 was 0.18 eV off on average (13% of the gap). That passed our check. Against 9 measured levels in insulators, which are less surely assigned, HSE06 gave a value for 7, and was 0.54 eV off on average (8% of the insulator's calculated gap), mostly too low. That missed our marks, but beat predicting no change between like cases. Against 36 measured valence offsets at insulators, HSE06 was 0.73 eV off on average (36% of their size), mostly too low. That missed our marks, but beat predicting no change between like cases. HSE06's isotropic hyperfine couplings were a median of 22% from 9 measured ones. That missed our marks, but beat predicting no change between like cases. This stack's HSE06 barrier for holes from GaAs into amorphous Al₂O₃, as a mean over its interfaces, is 0.04 eV (1%) under the median of 3 laboratories' measurements, which span 0.7 eV. This stack's HSE06 barrier for electrons from the valence edge of GaAs into amorphous Al₂O₃, as a mean over its interfaces, is 0.83 eV (24%) under the median of 2 laboratories' measurements. A 4×4 k-mesh moved r²SCAN's formation energies of seven defects by up to 0.03 eV (about 1%) in a stack on Si that is 12 Å wide, and a Si vacancy's by 0.18 eV (about 5%) in one of 11 Å. The search for forms had one round unless the method says two, and it can miss a lower one, above all in a glass. After one round, a harder search put some charge over 0.1 eV lower in r²SCAN in 18 of 70 random defects, by 0.55 eV on average (19% of those formation energies) and up to 1.3. After two, a third round did so in 8 of 50 others, by 0.47 eV on average (23% of those formation energies) and up to 1.0. A state with fewer than two unpaired electrons had our DFT code's light search for lower electronic states, and its standard one lowered none of 180 such states. In 139 defects, VASP's r²SCAN levels on the same structures differed by 0.02 eV on average (0.8% of the first layer's HSE06 gap). In 73 cases drawn at random, a wider search from another seed found a passivated form over 0.1 eV lower in r²SCAN for 21, by up to 3.44 eV (74% of its binding energy). In 69 cases, VASP's r²SCAN binding energy on the same structures differed by 0.03 eV on average (0.5%).", "notes": ["The stack was built round an H atom at this site, so a larger passivant may have less room than one that was there as the insulator grew.", "In each charge the search preferred forms in which the passivant stays as a cap on that atom. One with other bonds can be lower.", "The lone interstitial: In HSE06's charge +1 it brings the new bonds As47–F258 and Ga55–F258. In HSE06's charge −1 it brings the new bond Ga71–F258.", "With the passivant: No other charge was run, as no form had an orbital at the defect that could take one in that range. This cell can't show a shallow level.", "With the passivant: The defect may have further levels in its own layer's wider gap, since a charge whose orbital lies in the bands of GaAs can't be kept on it here."], "conventions": "Edges, levels and orbitals count from each functional's own valence edge of GaAs, where that layer comes nearest to the bare defect, though a lone interstitial inside that layer counts from the edge at its own place. A built-in field makes that edge vary with depth, which moves any energy that changes the charge. A binding energy is what it takes to remove the passivant, and a reaction energy is negative where passivation gives energy off. An energy at an edge or at mid-gap has the Fermi level there in GaAs, and each defect in its lowest held charge. Atoms keep their numbers in the clean stack, added ones follow those, and z runs across the layers. Each near atom is at its periodic image nearest the defect, so a bond may cross the cell's edge. An IAO charge is an atom's charge in our DFT code's intrinsic atomic orbitals.", "band_edges_eV": {"HSE06": {"GaAs": {"valence": 0.0, "conduction": 1.25}, "amorphous Al₂O₃": {"valence": -2.77, "conduction": 2.67}}, "HISS": {"GaAs": {"valence": 0.0, "conduction": 1.62}, "amorphous Al₂O₃": {"valence": -3.26, "conduction": 3.25}}, "TASK": {"GaAs": {"valence": 0.0, "conduction": 1.56}, "amorphous Al₂O₃": {"valence": -2.32, "conduction": 3.8}}, "r²SCAN": {"GaAs": {"valence": 0.0, "conduction": 0.85}, "amorphous Al₂O₃": {"valence": -2.15, "conduction": 2.22}}, "G₀W₀ from HSE06, in the bulk crystal, on HSE06's scale, with no like correction to the defect's levels": {"known_error": "G₀W₀'s edges aren't shown to be better than the hybrids'. It has no vertex terms or vibrations, its gap of Si is 1.41 eV, or 26% over the 1.12 measured at room temperature, and a start from r²SCAN made seven crystals' gaps 6 to 15% narrower.", "GaAs": {"valence": -0.58, "conduction": 0.91}}}, "binding_energy_eV": {"against a free F atom": {"with both in charge 0": {"HSE06": 5.44, "HISS": 5.61, "r²SCAN": 5.65}, "at the valence edge": {"HSE06": 4.57, "HISS": 4.56, "r²SCAN": 5.1}, "at mid-gap": {"HSE06": 5.2, "HISS": 5.37, "r²SCAN": 5.53}, "at the conduction edge": {"HSE06": 5.24, "HISS": 5.33, "r²SCAN": 5.6}}, "against interstitial F, as found at one place 8.4 Å into the GaAs": {"at the valence edge, where HSE06 gives that the charge +1": {"HSE06": 2.11, "r²SCAN": 2.43}, "at mid-gap, where HSE06 gives that the charge −1": {"HSE06": 2.46, "r²SCAN": 2.43}, "at the conduction edge, where HSE06 gives that the charge −1": {"HSE06": 1.88, "r²SCAN": 2.07}}}, "reaction_energy_at_mid-gap_eV": {"exchanging atoms with F₂ molecules": {"HSE06": -4.42, "HISS": -4.73, "r²SCAN": -4.67}, "from HF, giving off 1/2 H₂": {"HSE06": -1.52, "HISS": -1.69, "r²SCAN": -1.86}}, "effect on the gap of GaAs": {"bare, it has a deep level in the gap; with the passivant, it is neutral across the gap": ["HSE06", "HISS", "r²SCAN"]}, "lowest_held_charges_as_the_Fermi_level_rises_through_that_gap": {"bare": {"HSE06": ["+1", "0", "−1"], "HISS": ["+1", "0", "−1"], "TASK": ["+1", "0", "−1"], "r²SCAN": ["+1", "0", "−1"]}, "passivated": {"HSE06": ["0"], "HISS": ["0"], "r²SCAN": ["0"]}}, "charge_transition_levels_eV": {"bare": {"+1/0": {"HSE06": 0.86, "HISS": 1.04, "TASK": 0.64, "r²SCAN": 0.54}, "0/−1": {"HSE06": 1.05, "HISS": 1.34, "TASK": 1.07, "r²SCAN": 0.8}}, "passivated": "No deep level was found."}, "agreement_of_the_functionals": {"spread_of_the_binding_energy_at_mid-gap": "0.33 eV, or 6% of HSE06's binding energy", "all_give_the_reaction_with_the_elements_one_sign": true, "all_give_one_effect_on_the_gap": true}, "bare_at_mid-gap_in_HSE06": [{"charge": "+1", "net_spin_moment_mu_B": 0, "atoms": [{"atom": "Ga1", "bonds_angstrom": {"O117": 1.822, "As16": 2.372, "As9": 2.378}, "bond_angles_degrees": [114.7, 116.2, 123.8], "iao_charge": 0.59, "iao_charge_in_the_clean_stack": 0.39}], "largest_move_of_a_host_atom_angstrom": {"within 5 Å": 0.51, "beyond": 0.07}, "localised_orbitals": [{"eV": 1.62, "spin": "both", "filling": 0.0, "share_on_the_near_atoms": 0.55, "largest_shares": {"Ga1": 0.27, "As16": 0.05, "As9": 0.05}}], "included_correction_for_periodic_images_eV": 0.05}], "passivated_in_HSE06": [{"charge": "0", "net_spin_moment_mu_B": 0, "atoms": [{"atom": "F258", "bonds_angstrom": {"Ga1": 1.802}, "iao_charge": -0.54}, {"atom": "Ga1", "bonds_angstrom": {"F258": 1.802, "O117": 1.868, "As16": 2.418, "As9": 2.429}, "bond_angles_degrees": [101.7, 107.0, 107.2, 110.1, 112.6, 118.3], "iao_charge": 0.73, "iao_charge_in_the_clean_stack": 0.39}], "new_bonds_angstrom": {"Ga1–F258": 1.8}, "largest_move_of_a_host_atom_angstrom": {"within 5 Å": 0.17, "beyond": 0.01}, "included_correction_for_periodic_images_eV": 0.0, "near_atoms_angstrom": {"Ga1": [0.36, -0.5, 0.66], "F258": [-0.36, 0.5, -0.66], "O117": [1.37, -1.73, -0.3], "As9": [1.51, 1.03, 2.16], "As16": [-1.33, -1.64, 1.97], "Al238": [1.61, -1.51, -2.09], "O183": [0.92, 0.0, -3.03], "O220": [-0.14, -2.17, -2.49], "O126": [-2.93, 1.33, -1.15], "Al184": [-0.6, -0.78, -3.44], "O173": [2.06, 2.3, -1.89], "O128": [-2.73, -2.03, -1.29], "O232": [-2.07, 0.15, -3.2], "Al243": [1.05, 1.75, -3.23], "Ga6": [-3.04, 2.39, 0.45], "Al148": [-3.46, -0.41, -1.79], "Al230": [-2.13, 2.1, -2.57], "Ga4": [2.73, -2.87, 0.44], "O250": [-0.47, 2.62, -3.03]}}], "higher_forms_with_the_passivant": {"charge 0": {"r²SCAN": [{"eV_higher": 0.38, "net_spin_moment_mu_B": 0, "new_bonds_angstrom": {"Ga1–F258": 1.93, "Al166–F258": 1.94}}]}}, "run_times": ["r²SCAN relaxation in our DFT code, 5 runs (256 to 257 atoms): 99 to 469 s each on 16 vCPUs (AMD EPYC, Intel Xeon).", "search of the defect's forms with the learned potential PET-MAD, 5 runs (256 to 258 atoms): 164 to 298 s each on 16 vCPUs (AMD EPYC, Intel Xeon).", "r²SCAN single point with a search for lower states in our DFT code, 4 runs (256 to 257 atoms): 109 to 288 s each on 32 vCPUs (AMD EPYC).", "r²SCAN rough single points on the proposed forms in our DFT code, 13 runs (256 to 258 atoms): 41 to 299 s each on 16 vCPUs (AMD EPYC, Intel Xeon, Intel Xeon 6975P-C).", "HSE06 relaxation in our DFT code, 4 runs (256 to 257 atoms): 23 to 37 s each on one H200.", "HSE06 single point with a search for lower states in our DFT code, 3 runs (256 to 257 atoms): 46 to 60 s each on one H200.", "HSE06 single point with a search for lower states in our DFT code, 5 runs (256 to 258 atoms): 51 to 67 s each on one H100.", "HISS single point with a search for lower states in our DFT code, 4 runs (256 to 257 atoms): 77 to 120 s each on one H200.", "TASK single point with a search for lower states in our DFT code, 4 runs (256 to 257 atoms): 106 to 239 s each on 32 vCPUs (AMD EPYC).", "r²SCAN relaxation in our DFT code, 25 runs (257 to 258 atoms): 13 to 37 s each on one H100.", "relaxations with a learned potential, and not DFT, 6 runs (257 to 258 atoms): 5 to 22 s each on one shared H100.", "r²SCAN single point with a search for lower states in our DFT code, 3 runs (257 to 258 atoms): 19 to 27 s each on one H100.", "HSE06 relaxation in our DFT code, 5 runs (257 to 258 atoms): 18 to 66 s each on one H100.", "HISS single point with a search for lower states in our DFT code (257 atoms): 66 s on one H100."]}